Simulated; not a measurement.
{"material": "amorphous SiO₂/largely crystalline HfO₂ with an oxide layer of Li, at 10.9×10¹⁴ cations/cm²", "family": "thinner and thicker dipole layers between amorphous silica and largely crystalline hafnia", "design": {"dopant": "Li", "codopant": null, "share": 50, "cations": 12}, "added_cations_1e14_per_cm2": {"Li": 10.88}, "method": "Learned potentials made this structure. NEP89 quenched the two films, and PET-MAD relaxed them, and then, with every mass set to 25 u, melted the middle of the stack at 5000 K, held it at 3200 K for 4.5 ps, cooled it to 1400 K in 9 ps and then to 100 K, and relaxed it. r²SCAN at 500 eV (PAW, Γ point, dipole correction) then relaxed it for up to 12 steps, towards 0.12 eV/Å. Atoms tagged 0 stayed where the potentials put them, and those tagged 2 moved as one body. The undoped stacks' and crystalline oxides' values were calculated beforehand in the DFT code, with the same PAW files. A threshold shift is the vacuum step of a blank, which is the same stack with a layer of HfO₂, less this stack's. The blank's layer has as many cations as this one. What HSE06 adds to the blank is taken from a blank with eight. No cell was tested for whether bonds still join the silica to the hafnia.", "check_against_measurements": "At this dose the method failed its check. With La, Al and Y, mean shifts from the blank were 0.37 V off, where predicting no shift gives 0.29, though the three came out in the measured order. From the stack with no layer, which wasn't the check's zero, they were 0.20 V off. The measured values were interpolated or scaled from other doses, and the other elements and quantities are unchecked at this one. No measured shift was compared for Li.", "limits": "There is no silicon channel, gate metal or fixed charge, and the layer was put at the interface by hand. The potentials have no explicit long-range electrostatics. PET-MAD's energies favour large dipoles more than r²SCAN's do, so it probably exaggerates differences between layers. The slab's free faces can set its gap. The melt's height is fixed by an assumed volume for each oxide, which the added thickness mostly repeats.", "note": "This is one small glass. Its step scatters from glass to glass by 0.6 to 1.2 V, depending on the layer, so only the mean of many is a prediction. A state's shares are as the DFT code divides it among the atoms, and another division would give other shares.", "zero_of_the_shifts": "The blank only adds HfO₂ to HfO₂, which should shift nothing, yet its vacuum step lies 0.41 ± 0.05 V from that of the stack with no layer, for an unknown cause. So the zero of these shifts is unsure by about that much, and those from the blank were mostly more negative than the measured ones.", "threshold_shift_of_all_cells_V": {"mean": -1.073, "standard_error": 0.085, "cells": 125, "mean_from_the_stack_with_no_layer": -0.671}, "r2SCAN": {"vacuum_step_hafnia_less_silica_eV": 0.791, "slab_gap_eV": 3.481, "highest_filled_state_shares": {"O": 0.96, "Si": 0.0, "Hf": 0.04, "Li": 0.0}, "lowest_empty_state_shares": {"O": 0.71, "Si": 0.23, "Hf": 0.01, "Li": 0.05}, "threshold_shift_V": -2.767, "largest_force_left_eV_per_angstrom": 0.105, "dopants": {"Li": {"effective_coordination_number": 3.12, "oxygen_bond_angstrom": 1.932, "share_of_its_oxygens_on_Si": 0.67, "share_of_its_oxygens_on_Hf": 0.53}}, "Si_O_Si_bridges": 40, "oxygens_on_one_Si": 16, "O_O_bonds": 0}, "structure_from_the_learned_potentials": {"cell_angstrom": [10.5, 10.5, 28.0], "elements": "O O Si O Si O O O O O Si Si O O O O O O O Si O O Si O O O O O Si O O O O Si O Si O Si O O Si O O O Si O O O Si O Si Si Si Si Si O O O O O O O O O Si Si Si Si O Si O Si Hf O O O Hf Hf O O O O O O Hf Hf O O O O O O O O O O O O O O O Hf Hf O O Hf Hf O O Hf Hf O O O Hf O O Hf Hf Hf O Hf O O O O O Hf O O Hf Hf O Hf O O O O Hf Hf O O Hf Hf O Li Li Li Li O O Li Li Li Li Li Li O Li Li O O", "tags": "000100110111100000111011001101010000010101100100101111111100111110000000112212212121222121111221222222112111122221221122112121122211211112121112111111111111111111", "positions_angstrom": [[3.497, 2.172, 6.379], [4.709, 10.22, 8.706], [0.591, 2.062, 8.741], [7.366, 2.512, 9.582], [2.102, 1.363, 6.389], [1.678, 7.81, 5.281], [0.7, 2.028, 10.33], [1.806, 1.877, 12.543], [9.574, 1.588, 8.397], [8.528, 0.365, 10.584], [5.997, 3.422, 9.395], [10.012, 5.344, 11.782], [5.362, 3.688, 10.815], [1.025, 2.388, 5.724], [9.637, 4.157, 6.472], [4.038, 8.484, 5.933], [7.383, 0.137, 8.348], [5.687, 0.768, 6.539], [4.849, 8.564, 10.591], [3.709, 6.626, 12.845], [10.072, 6.224, 10.446], [10.448, 8.305, 9.014], [4.482, 10.196, 10.422], [9.696, 2.397, 12.609], [1.365, 6.654, 7.662], [8.922, 6.267, 8.092], [8.272, 8.154, 10.156], [2.33, 7.784, 9.911], [2.509, 8.99, 6.039], [10.318, 9.274, 11.686], [2.26, 10.498, 5.514], [2.924, 10.445, 10.501], [4.19, 7.248, 8.31], [8.236, 1.189, 9.216], [9.948, 6.637, 5.746], [6.011, 10.142, 7.68], [7.526, 5.428, 6.052], [3.915, 7.412, 9.945], [5.747, 3.474, 6.454], [6.247, 9.554, 14.564], [4.978, 2.168, 6.993], [8.609, 4.522, 11.794], [0.772, 4.279, 11.708], [4.911, 2.234, 8.637], [9.001, 5.64, 6.601], [7.733, 9.093, 12.446], [5.216, 6.1, 6.414], [1.629, 1.094, 7.938], [0.601, 2.664, 11.839], [0.963, 3.523, 8.101], [9.728, 0.723, 15.236], [9.328, 7.19, 9.382], [7.705, 9.069, 14.081], [2.077, 1.575, 14.176], [8.817, 9.362, 11.21], [4.932, 7.383, 13.615], [4.017, 6.302, 11.132], [3.406, 0.741, 14.342], [6.573, 4.87, 8.507], [2.074, 9.091, 7.592], [5.105, 3.452, 14.896], [5.424, 0.376, 11.492], [8.726, 1.943, 15.195], [2.088, 3.042, 14.857], [8.462, 3.416, 13.016], [6.244, 4.941, 6.9], [4.938, 7.596, 6.942], [1.471, 7.997, 8.587], [6.199, 8.6, 7.214], [1.042, 6.544, 6.063], [1.518, 5.007, 5.779], [0.704, 3.779, 6.499], [9.966, 0.966, 18.579], [8.966, 9.874, 14.657], [6.466, 6.512, 20.904], [9.966, 3.989, 20.714], [6.464, 5.794, 18.044], [8.216, 5.397, 21.196], [8.212, 9.276, 22.65], [8.089, 0.184, 19.074], [6.466, 3.988, 20.712], [8.204, 5.402, 19.084], [2.966, 6.511, 20.905], [3.139, 3.988, 17.367], [4.715, 5.398, 21.196], [1.214, 0.149, 21.182], [8.219, 6.837, 22.716], [6.674, 7.624, 17.307], [9.965, 1.268, 20.896], [1.263, 0.048, 19.099], [9.993, 0.253, 16.766], [1.099, 5.497, 18.868], [4.716, 5.71, 19.049], [4.713, 9.277, 22.653], [4.716, 6.836, 22.719], [0.709, 2.66, 18.559], [6.463, 9.24, 20.7], [4.714, 4.023, 22.665], [9.966, 6.514, 20.894], [4.713, 1.581, 22.71], [9.966, 9.243, 20.698], [6.466, 7.986, 22.286], [0.286, 7.097, 17.608], [4.868, 2.63, 19.024], [2.966, 9.238, 20.699], [5.406, 7.939, 15.741], [9.761, 4.158, 18.511], [9.762, 5.386, 16.829], [2.178, 7.869, 18.092], [1.214, 5.397, 21.195], [9.966, 7.985, 22.281], [1.216, 4.023, 22.667], [1.215, 1.58, 22.712], [3.69, 5.045, 13.282], [2.966, 7.986, 22.287], [2.965, 1.264, 20.894], [6.229, 1.474, 16.665], [2.918, 2.566, 18.687], [9.966, 2.73, 22.294], [6.465, 2.73, 22.292], [2.205, 5.976, 16.026], [3.396, 4.422, 15.284], [8.214, 4.023, 22.668], [0.01, 7.608, 15.653], [2.964, 3.987, 20.711], [4.901, 10.471, 19.061], [7.788, 7.526, 14.675], [4.714, 0.148, 21.18], [1.211, 6.836, 22.716], [6.465, 1.264, 20.898], [6.937, 2.944, 15.503], [3.064, 5.994, 17.885], [8.215, 1.581, 22.714], [3.114, 9.735, 18.37], [3.029, 1.03, 17.47], [6.989, 4.441, 16.756], [4.14, 9.091, 16.645], [1.214, 9.276, 22.652], [9.266, 6.18, 14.964], [8.215, 0.151, 21.181], [8.558, 2.563, 18.374], [9.396, 8.202, 18.126], [6.374, 1.457, 18.618], [2.965, 2.73, 22.29], [10.138, 6.258, 13.113], [6.389, 1.918, 11.552], [4.885, 0.268, 13.398], [5.867, 8.495, 12.231], [2.822, 10.487, 8.729], [8.52, 4.349, 14.364], [4.706, 6.12, 16.452], [9.287, 8.998, 16.458], [1.75, 7.395, 14.849], [4.294, 0.643, 16.033], [7.722, 8.732, 18.825], [0.723, 7.809, 12.344], [3.699, 4.415, 11.325], [2.343, 7.394, 13.048], [1.402, 10.392, 11.523], [5.424, 3.872, 13.037], [0.686, 0.806, 14.563], [7.025, 2.718, 13.148]]}, "structure_after_r2SCAN": {"cell_angstrom": [10.5, 10.5, 28.0], "elements": "O O Si O Si O O O O O Si Si O O O O O O O Si O O Si O O O O O Si O O O O Si O Si O Si O O Si O O O Si O O O Si O Si Si Si Si Si O O O O O O O O O Si Si Si Si O Si O Si Hf O O O Hf Hf O O O O O O Hf Hf O O O O O O O O O O O O O O O Hf Hf O O Hf Hf O O Hf Hf O O O Hf O O Hf Hf Hf O Hf O O O O O Hf O O Hf Hf O Hf O O O O Hf Hf O O Hf Hf O Li Li Li Li O O Li Li Li Li Li Li O Li Li O O", "tags": "000100110111100000111011001101010000010101100100101111111100111110000000112212212121222121111221222222112111122221221122112121122211211112121112111111111111111111", "positions_angstrom": [[3.497, 2.172, 6.379], [4.709, 10.22, 8.706], [0.591, 2.062, 8.741], [7.376, 2.509, 9.572], [2.102, 1.363, 6.389], [1.678, 7.81, 5.281], [0.849, 1.961, 10.296], [2.21, 2.04, 12.424], [9.574, 1.588, 8.397], [8.612, 0.341, 10.547], [6.003, 3.416, 9.396], [10.24, 5.292, 11.638], [5.407, 3.668, 10.83], [1.025, 2.388, 5.724], [9.637, 4.157, 6.472], [4.038, 8.484, 5.933], [7.383, 0.137, 8.348], [5.687, 0.768, 6.539], [4.891, 8.518, 10.572], [3.913, 6.549, 12.769], [10.211, 6.179, 10.316], [10.448, 8.305, 9.014], [4.545, 10.153, 10.427], [10.041, 2.392, 12.548], [1.365, 6.654, 7.662], [8.922, 6.267, 8.092], [8.312, 8.104, 10.166], [2.342, 7.773, 9.905], [2.509, 8.99, 6.039], [10.426, 9.213, 11.631], [2.26, 10.498, 5.514], [2.994, 10.406, 10.562], [4.19, 7.248, 8.31], [8.236, 1.189, 9.216], [9.948, 6.637, 5.746], [6.011, 10.142, 7.68], [7.526, 5.428, 6.052], [3.923, 7.386, 9.938], [5.747, 3.474, 6.454], [6.492, 9.482, 14.538], [4.978, 2.168, 6.993], [8.876, 4.409, 11.628], [1.05, 4.29, 11.515], [4.911, 2.234, 8.637], [9.001, 5.64, 6.601], [7.858, 9.077, 12.395], [5.216, 6.1, 6.414], [1.629, 1.094, 7.938], [0.912, 2.685, 11.757], [0.963, 3.523, 8.101], [10.083, 0.648, 14.991], [9.365, 7.164, 9.372], [7.936, 9.015, 14.023], [2.412, 1.511, 14.021], [8.925, 9.338, 11.166], [5.239, 7.22, 13.444], [4.08, 6.22, 11.047], [3.711, 0.627, 14.146], [6.573, 4.87, 8.507], [2.074, 9.091, 7.592], [5.418, 3.381, 14.729], [5.579, 0.342, 11.39], [9.093, 1.88, 14.977], [2.384, 2.883, 14.861], [8.743, 3.341, 12.886], [6.244, 4.941, 6.9], [4.938, 7.596, 6.942], [1.471, 7.997, 8.587], [6.199, 8.6, 7.214], [1.042, 6.544, 6.063], [1.518, 5.007, 5.779], [0.704, 3.779, 6.499], [10.43, 0.784, 18.354], [9.253, 9.795, 14.506], [6.939, 6.306, 20.673], [10.439, 3.782, 20.483], [6.94, 5.612, 17.94], [8.689, 5.19, 20.965], [8.684, 9.069, 22.419], [8.554, 0.0, 18.834], [6.939, 3.781, 20.481], [8.698, 5.222, 18.868], [3.438, 6.305, 20.674], [3.541, 3.852, 17.259], [5.188, 5.191, 20.965], [1.687, -0.057, 20.951], [8.692, 6.63, 22.485], [7.055, 7.425, 17.171], [10.438, 1.062, 20.665], [1.714, -0.126, 18.871], [10.483, 0.191, 16.491], [1.52, 5.314, 18.678], [5.168, 5.521, 18.859], [5.186, 9.07, 22.423], [5.188, 6.63, 22.488], [1.169, 2.473, 18.35], [6.936, 9.033, 20.469], [5.187, 3.816, 22.434], [10.439, 6.308, 20.663], [5.186, 1.374, 22.48], [10.439, 9.036, 20.467], [6.939, 7.78, 22.055], [0.72, 6.921, 17.388], [5.331, 2.441, 18.815], [3.438, 9.031, 20.469], [5.776, 7.708, 15.605], [10.239, 3.956, 18.284], [10.17, 5.223, 16.606], [2.563, 7.713, 17.954], [1.687, 5.19, 20.964], [10.439, 7.778, 22.05], [1.689, 3.817, 22.436], [1.688, 1.374, 22.482], [3.833, 4.977, 13.214], [3.438, 7.779, 22.056], [3.437, 1.057, 20.663], [6.631, 1.326, 16.457], [3.379, 2.364, 18.513], [10.438, 2.524, 22.063], [6.938, 2.523, 22.061], [2.51, 5.862, 15.974], [3.704, 4.308, 15.215], [8.687, 3.816, 22.437], [0.381, 7.485, 15.425], [3.436, 3.781, 20.48], [5.367, 10.28, 18.833], [8.058, 7.456, 14.568], [5.186, -0.059, 20.949], [1.683, 6.629, 22.485], [6.938, 1.058, 20.667], [7.247, 2.825, 15.32], [3.464, 5.842, 17.815], [8.688, 1.374, 22.483], [3.557, 9.559, 18.178], [3.488, 0.85, 17.272], [7.366, 4.29, 16.595], [4.488, 8.866, 16.457], [1.687, 9.069, 22.422], [9.557, 6.092, 14.846], [8.688, -0.056, 20.95], [9.016, 2.385, 18.152], [9.84, 8.077, 17.848], [6.844, 1.286, 18.408], [3.438, 2.523, 22.059], [10.366, 6.188, 12.969], [6.51, 1.88, 11.497], [5.215, 0.082, 13.297], [6.133, 8.237, 12.048], [2.811, 10.511, 8.804], [8.764, 4.308, 14.198], [5.02, 5.944, 16.254], [9.816, 8.912, 16.218], [2.172, 7.345, 14.828], [4.685, 0.409, 15.82], [8.144, 8.578, 18.562], [0.889, 7.808, 12.468], [3.678, 4.304, 11.375], [2.611, 7.411, 13.01], [1.501, 10.305, 11.629], [5.653, 3.852, 12.889], [0.992, 0.679, 14.179], [7.321, 2.617, 12.986]]}, "run_times": ["melt and quench of 2 cells with the learned potential PET-MAD, 64 runs (162 atoms): 2,382 to 5,534 s each on 4 vCPUs (AMD EPYC, Intel Xeon).", "r²SCAN relaxation, 125 runs (162 atoms): 84 to 815 s each on 16 vCPUs (AMD EPYC, Intel Xeon).", "HSE06 single point, 4 runs (162 atoms): 413 to 590 s each on 16 vCPUs (AMD EPYC)."]}